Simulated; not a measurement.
{"formula": "Sr3Fe2PdO9", "space_group": "P-3m1", "property": "lattice thermal conductivity", "of": {"temperature_K": 300}, "method": {"name": "harmonic phonons by finite displacements in r²SCAN+U", "program": "Our DFT code for the forces and phonopy 4.13 for the interpolation, with our own scripts for the force constants and sums", "known_error": "In our tests of r²SCAN, 11 of 136 crystals with a measured structure had an imaginary mode, and in 7 crystals whose lowest mode was at 20i to 73i cm⁻¹, VASP's lay within 9 cm⁻¹ of it."}, "notes": ["The electrons are smeared by 0.15 eV, which weakens any anomaly that comes from the Fermi surface.", "r²SCAN can invent an imaginary mode in a magnetic metal: in our test it gave a stable ferromagnet (hcp Co) a large one, in two programs.", "The k-points can move a metal's low modes far: in our tests a denser mesh raised one by half in one metal, and made a large imaginary one real in another.", "The remaining notes are on the crystal's structure and ground state.", "r²SCAN+U can choose the wrong magnetic order, or give one to a crystal that really has none."], "caution": "Some of these results are doubtful; see the notes after them.", "structure": {"cell": {"a": 5.488, "c": 6.728}, "sites": [["Sr", "1a", 0, 0, 0], ["Sr", "2d", "1/3", "2/3", 0.3368], ["Fe", "2d", "1/3", "2/3", 0.8368], ["Pd", "1b", 0, 0, 0.5], ["O", "3e", 0.5, 0, 0], ["O", "6i", 0.1694, 0.8306, 0.6717]], "relaxed_in": "r²SCAN+U (U = 2.5 eV on Fe)", "starting_structure": "a calculated one from the Alexandria database"}, "values": {"conductivity_W_per_m_K": null}, "ground_state": {"method": "r²SCAN+U", "program": "our DFT code", "energy_above_hull_meV_per_atom": 35, "magnetic_order": "ferromagnetic"}, "notes_on_the_results": {"notes": ["No conductivity was calculated, since the Boltzmann equation needs every phonon to be real.", "The imaginary modes weren't calculated again with more k-points, although too few can make one where the bands are steep.", "There are imaginary modes at 3 of the 4 wavevectors that were calculated. The lowest calculated mode is 117i cm⁻¹ at A. It has 100% of its kinetic energy on O, and moves the atoms mostly perpendicular to c. O moves furthest. So the crystal, as calculated, would distort at 0 K, unless zero-point motion prevents it. Heat can make such a structure stable, which harmonic phonons can't show.", "The remaining notes are on the crystal's structure and ground state.", "The crystal comes out as a metal with its U, which suits insulators: a U favours moments, and an order of charges or orbitals that would open a gap can be missed."]}, "run_times": {"this_property": ["Our DFT code, r²SCAN+U single point, 57 runs (spin-polarised): from 12 s (15 atoms, 288 k-points) to 1.9 min (30 atoms, 144 k-points) on 16 vCPUs (AMD EPYC), summing to 69 min.", "phonopy, phonon spectrum and thermal properties from given force constants (15 atoms): 2 s on 4 vCPUs (AMD EPYC).", "phonopy, phonon density of states from given force constants (15 atoms): 2 s on 4 vCPUs (AMD EPYC).", "Together these used 18 vCPU-hours."]}}